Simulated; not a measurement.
{"formula": "Pt9InGa2", "space_group": "P4/mmm", "property": "plasma frequency and Fermi velocity", "method": {"name": "r²SCAN", "program": "The DFT code and BoltzTraP2 26.3.1", "known_error": "In our tests on 28 metals, its plasma frequencies missed the measured ones by 13% in the median and were mostly too high, most of all in the magnets Fe and FeSn, at 1.7 and 2.6 times the measured."}, "notes": ["BoltzTraP2 interpolated the bands from 300 irreducible k-points. The sums over the Fermi surface are at 300 K, without spin–orbit coupling. The plasma frequency is Drude's, unscreened. All electrons are taken to have one mean free path λ, which isn't calculated. Correlations that make electrons heavier are left out."], "structure": {"cell": {"a": 3.947, "c": 11.822}, "sites": [["Pt", "1a", 0, 0, 0], ["Pt", "2e", 0, 0.5, 0.5], ["Pt", "2g", 0, 0, 0.3375], ["Pt", "4i", 0, 0.5, 0.175], ["In", "1c", 0.5, 0.5, 0], ["Ga", "2h", 0.5, 0.5, 0.3355]], "relaxed_in": "r²SCAN", "starting_structure": "a calculated one from the Alexandria database"}, "values": {"plasma_frequency_eV": 3.81, "rms_fermi_velocity_1e5_m_per_s": 3.52, "resistivity_times_mean_free_path_1e-16_ohm_m2": 12.9, "lowest_plasma_frequency_eV": 2.98, "highest_plasma_frequency_eV": 4.16, "resistivity_times_mean_free_path_along_best_axis_1e-16_ohm_m2": 11.0, "resistivity_times_mean_free_path_along_worst_axis_1e-16_ohm_m2": 19.8}, "ground_state": {"method": "r²SCAN", "program": "dft", "energy_above_hull_meV_per_atom": 17, "magnetic_order": "none"}, "notes_on_the_results": {"notes": ["The plasma frequency is 4.16 eV in the ab plane and 2.98 along c, with a root mean square of 3.81. On their own k-mesh, these sums have 0.69 states per eV and atom at the Fermi level.", "The resistivity times λ is 11.0 × 10⁻¹⁶ Ω m² in the ab plane and 19.8 along c, with a harmonic mean of 12.9."]}, "run_times": {"this_property": ["r²SCAN single point with band energies (12 atoms, 256 k-points, bands at 56 k-points): 30 s on 4 vCPUs (Intel Xeon).", "r²SCAN single point with band energies, 4 runs (12 atoms, 256 k-points): from 18 s (bands at 300 k-points) to 32 s (bands at 320 k-points) on 16 vCPUs (Intel Xeon), summing to 1.7 min.", "BoltzTraP2, band interpolation and Boltzmann transport, 3 runs (12 atoms, 9 bands): from 3 s (56 irreducible k-points) to 4 s (300 irreducible k-points) on 4 vCPUs (Intel Xeon), summing to 11 s.", "Together these used 29 vCPU-minutes."]}}